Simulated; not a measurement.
{"title": "A matched pair for the selective deposition of Co: CCTBA, with no inhibitor, on TiN(100) and on SiO₂", "precursor": "CCTBA [dicobalt hexacarbonyl tert-butylacetylene]", "co-reactant": "H₂ [hydrogen]", "series": ["Selective deposition: CCTBA [dicobalt hexacarbonyl tert-butylacetylene], with no inhibitor, on two surfaces. The first is each member in turn, and the second is amorphous SiO₂ with 4.1 OH per nm²", "Selective deposition: each precursor, with no inhibitor, on two surfaces. The first is bare TiN(100), and the second is amorphous SiO₂ with 4.1 OH per nm²"], "method": "Plane-wave PAW DFT, on periodic slabs. Learned potentials quenched any glass and proposed the poses and paths, and r²SCAN+rVV10 refined the lowest, so it gives the structures, bond lengths and charges. The other functionals' energies are single points on those structures, with hybrids only where the slab has a gap. A lower pose or path may exist, and only a few sorts of first reaction were searched.", "known_errors": "Such calculations failed our test of whether they predict a measured selectivity. A kinetic rule, which we fixed beforehand, turned their energies into a call of growth on one surface, on the other, or with no selectivity. It was right for 22 of 50 published cases (44%), where always saying “no selectivity” is right for 25. Of the 25 selective cases it got 6 and had 3 backwards, and it called 9 of the other 25 selective. Where all the functionals agreed it was right for 19 of 38. On 24 further cases it got 11, as does that same guess. This tests the slabs, the energies and that rule together, and says nothing of any one energy's accuracy. The simpler comparisons of rates that are given here weren't tested themselves, and neither they nor the methods' agreement should be read as a forecast of whether or where a film grows. Each surface is one small, ideal patch, which is taken to stay as it is. A rate is that of the most reactive site that was found, however scarce, so a face with few such sites can seem as reactive as one with many. Steps, grain boundaries, dirt, later reactions, the precursor's decomposition in the gas and the growth of nuclei are left out, so a ratio of first steps' rates isn't a film's selectivity. This method's transition states missed our check against measurements: r²SCAN+rVV10 put 18 of 19, mostly of small molecules on silicon and metals, lower against the gas than experiments do, and was off by 0.38 eV on average (76% of their mean size, or 3.7 decades in a rate at 250 °C), and rev-vdW-DF2 by 0.30 eV (59%). A second check judged r²SCAN+rVV10's mean errors by pass marks that we fixed beforehand. Its measurements are mostly of small molecules, and its desorptions mostly of weakly bound ones, near 200 K. The 55 free-energy barriers to desorption from metals were 22% off, mostly too high, which passes, but is no better than guessing one value for all (rev-vdW-DF2 was 30% off, mostly too low, and misses). Without Au and Ag r²SCAN+rVV10's error is 32%, which would miss. The 31 on bare oxides and graphite were 18% off, which passes (rev-vdW-DF2 was 29% off, and misses). The 20 prefactors of desorption were 1.5 decades off, mostly too high, which only just passes, but is no better than guessing one value for all. The 16 free-energy barriers to a first reaction on metals were 26% off, mostly too low, which misses (rev-vdW-DF2 was 26% off, mostly too low, and misses). The 14 free-energy barriers to a layer's decomposition on metals were 51% off, mostly too high, which misses, and is no better than guessing one value for all (rev-vdW-DF2 was 50% off, and misses). The worst was four times too high, in a perfect layer that left its fragments no free site, and 3 more layers gave no value. The 10 chances that a precursor reacts at a collision were 4.2 decades off, too high in 8, which misses, and is no better than guessing one value for all (rev-vdW-DF2 was 4.0 decades off, too high in 8, and misses). About half of those references are our estimates from the dose that saturates a face, whereas the calculation is for its best site. The 12 chances that H₂ or CH₄ reacts at a collision with a metal were 1.6 decades off, too high in 12, which passes (rev-vdW-DF2 was 1.0 decades off, too high in 10, and passes). The 43 full layers' densities were 27% off, which misses. On metals the outcome was right for 42 of 43 molecules that react on heating, and 18 of 27 that leave whole, which misses. Another 5 of its slowest cases hadn't ended. No rate was checked for a precursor of Mo, Ru or Hf, on a native oxide, or for any precursor on a layer. The SiO₂ slab isn't in its lowest form. The values here count from the slab as it was prepared, unless they say otherwise.", "definitions": "Energies are electronic ones, in eV, with no zero-point term. A binding energy, a top and a reaction energy count from the surface and the molecule apart, and are negative where they lie lower. A reaction's top is its highest saddle, or what stands in for one, and its products may lie higher still. Its barrier is that top above the whole molecule's bound state, as it's given. No barrier was searched between that state and the gas or a path's start, so the desorption barrier is taken as the binding's size. A reaction's values are those of the site where its path was followed, and its product may lie lower at another. A table of the fastest reaction's rates takes each method's own fastest at each temperature. A star marks what is bound to the surface, and ·H a molecule or ligand that has taken up a hydrogen.", "rates": {"about": "Rates are by transition-state theory, from each named method's energies on r²SCAN+rVV10's structures, with a value for each temperature. The spread is the range of the methods' logarithms. rev-vdW-DF2 and optB88-vdW are close kin, so their agreement shows little. Gases are ideal, with their translation, rigid rotation, symmetry number and spin. Calculated vibrations are r²SCAN+rVV10's harmonic ones, of the whole molecule and of the surface's light atoms that it engages. A small imaginary one counts as real, and any under 50 cm⁻¹ is raised to that. Estimated vibrations come from a rule of ours, which turns a gas's rigid motions into soft vibrations and is fitted to calculated ones, so their prefactors are only typical ones. On 919 calculated states, most of them outside that fit, it misses the free energy's thermal part by 12% on average (about 13-fold in a rate at 280 °C), and by far more with bulky ligands, so it's shifted to match a like calculated state where there is one. Every site is taken to cover 0.2 nm², to match the calculated one, to ignore its neighbours and to trap each molecule that strikes it while it's empty. Desorption follows from that by detailed balance. “At once” marks a constant over kT/h, about 10¹³ s⁻¹, where this theory fails and no spread is given. A reaction's rate is how fast an unreacted site is converted for good, if that were its only reaction. A product can fall back until its by-product leaves, or until a further step uses it up, which is assumed to take a second. Only the time that a site spends unreacted is counted, so a rate can exceed that step's. An H atom that splits off an arriving molecule on a metal is assumed not to return. The rate includes the wait for a molecule, so it can't exceed the collisions, and methods that all reach that limit may still differ on the barrier. Tunnelling, other conformers and a weakly bound molecule's free gliding are left out, so the spread isn't the whole error. These are single steps on an ideal face, and not rates of growth.", "celsius": [150, 250, 350], "pressures_Pa": {"precursor": 10, "co-reactant": 100}}, "surfaces": {"TiN(100)": {"is": "bare TiN(100)", "work_function_eV": {"r²SCAN+rVV10": 2.79}}, "SiO₂": {"is": "amorphous SiO₂ with 4.1 OH per nm²", "note": "This is one patch of 1.5 nm² of one glass, whose sites differ from each other and from other patches'. It has strained small rings, and hollows about 5 Å deep.", "slab's_band_edges_from_the_vacuum_eV": {"r²SCAN+rVV10": {"highest_filled": -8.15, "lowest_empty": -1.93}, "HSE06-D3(BJ)": {"highest_filled": -9.09, "lowest_empty": -1.75}}}}, "precursor_on_the_clean_surfaces": {"SiO₂": {"cell": "1.45 nm², 101 atoms before the gas, 1×1 k-points and 540 eV", "whole_molecule": {"held_by": "2 hydrogen bonds between its O and the face's H", "shortest_distances_Å": {"its O to the face's H": 2.08}, "bader_charge_of_the_bound_molecule_e": 0.0, "binding_energy_eV": {"r²SCAN+rVV10": -1.11, "rev-vdW-DF2": -0.89, "optB88-vdW": -1.36, "HSE06-D3(BJ)": -1.17, "ωB97M-V": -1.16, "spread": "0.47 eV (42%)"}, "vibrations": "calculated", "desorption": {"log10_prefactor_per_second_at_250_C": 19.5, "log10_rate_constant_per_second": {"r²SCAN+rVV10": [7.7, 9.9, 11.5], "rev-vdW-DF2": [10.2, 12.0, "at once"], "optB88-vdW": [4.7, 7.5, 9.4], "HSE06-D3(BJ)": [7.0, 9.4, 11.0], "ωB97M-V": [7.1, 9.5, 11.1], "spread": [5.5, 4.5, null]}}}, "fastest_reaction_by_r²SCAN+rVV10_at_250_C": {"equation": "CCTBA → Co₂(CO)₅(C₆H₁₀)* + CO", "doubts": ["Its top is the highest structure on the lowest way through all that DFT's search calculated, and may be no true saddle.", "Some of these results are doubtful; see the notes after them."], "sort": "loss of its CO to the gas", "lengths_at_its_top_Å": {"Co–C, parting": 3.62, "Co–O, forming": 3.87}, "reaction_energy_with_the_by_product_in_the_gas_eV": {"r²SCAN+rVV10": 0.64, "rev-vdW-DF2": 0.72, "optB88-vdW": 0.42, "HSE06-D3(BJ)": 0.54, "ωB97M-V": 0.4, "spread": "0.32 eV (50%)"}, "the_same_with_the_product_settled_to_a_lower_form_which_the_rates_do_not_use_eV": {"r²SCAN+rVV10": 0.29, "rev-vdW-DF2": 0.41, "optB88-vdW": -0.07, "HSE06-D3(BJ)": 0.12, "ωB97M-V": -0.03, "spread": "0.48 eV (166%)"}, "desorption_barrier_of_the_by_product_eV": {"r²SCAN+rVV10": 0.25, "rev-vdW-DF2": 0.21, "optB88-vdW": 0.34, "HSE06-D3(BJ)": 0.27, "ωB97M-V": 0.27, "spread": "0.13 eV (52%)"}, "vibrations": "calculated and estimated", "log10_prefactor_per_second_at_250_C": 15.2, "notes_on_the_results": {"doubts": ["An approximate top stands in for its transition state, so its rate is rough.", "Its top has no imaginary vibration among the atoms that were moved, so it's very flat, or needs more of the face to move."]}}, "log10_rate_of_the_fastest_reaction_per_site_per_second": {"r²SCAN+rVV10": [-9.4, -7.8, -6.6], "rev-vdW-DF2": [-9.3, -7.7, -6.5], "optB88-vdW": [-4.5, -3.7, -3.1], "HSE06-D3(BJ)": [-5.5, -4.6, -3.9], "ωB97M-V": [-5.0, -4.2, -3.6], "spread": [4.9, 4.1, 3.5]}, "other_reactions": [{"equation": "O–H* + CCTBA → O–Co₂(CO)₆(C₆H₁₀·H)*", "notes_on_the_results": {"doubts": ["At 250 °C its product mostly falls back."]}}]}}, "co_reactant_on_the_clean_surface": {"TiN(100)": {"cell": "1.16 nm², 104 atoms before the gas, 3×3 k-points and 510 eV", "whole_molecule": {"held_by": "no bond or hydrogen bond, going by distances", "shortest_distances_Å": {"its H to the face's Ti": 2.24}, "bader_charge_of_the_bound_molecule_e": -0.02, "binding_energy_eV": {"r²SCAN+rVV10": -0.18, "rev-vdW-DF2": -0.12, "optB88-vdW": -0.13, "spread": "0.06 eV (33%)"}, "vibrations": "calculated", "desorption": {"log10_rate_constant_per_second": {"r²SCAN+rVV10": ["at once", "at once", "at once"], "rev-vdW-DF2": ["at once", "at once", "at once"], "optB88-vdW": ["at once", "at once", "at once"]}}}, "fastest_reaction_by_r²SCAN+rVV10_at_250_C": {"equation": "H₂ → H* + H*, on the face's metal atoms", "doubts": ["Some of these results are doubtful; see the notes after them."], "sort": "scission of its H–H bond on the face's metal atoms", "lengths_at_its_top_Å": {"H–H, parting": 1.4}, "bader_charge_of_the_gas's_atoms_at_its_end_e": -1.01, "barrier_eV": {"r²SCAN+rVV10": 1.18, "rev-vdW-DF2": 1.27, "optB88-vdW": 1.26, "spread": "0.09 eV (8%)"}, "top_eV": {"r²SCAN+rVV10": 1.01, "rev-vdW-DF2": 1.16, "optB88-vdW": 1.13, "spread": "0.15 eV (15%)"}, "reaction_energy_eV": {"r²SCAN+rVV10": 0.34, "rev-vdW-DF2": 0.64, "optB88-vdW": 0.52, "spread": "0.30 eV (88%)"}, "vibrations": "calculated", "log10_prefactor_per_second_at_250_C": 12.2, "notes_on_the_results": {"doubts": ["By r²SCAN+rVV10 at 250 °C its H could return within a second, so its rate holds only if that H is carried off."]}}, "log10_rate_of_the_fastest_reaction_per_site_per_second": {"r²SCAN+rVV10": [-7.3, -5.1, -3.6], "rev-vdW-DF2": [-9.1, -6.6, -4.8], "optB88-vdW": [-8.8, -6.3, -4.6], "spread": [1.8, 1.5, 1.2]}, "other_reactions": [{"equation": "H₂ → H* + H*, with one H going to the face's N", "r²SCAN+rVV10": {"top_eV": 0.68, "reaction_energy_eV": 0.59}, "notes_on_the_results": {"doubts": ["At 250 °C its product mostly falls back."]}}]}}, "run_times": {"about": "Measured hours of all the calculations that this pair draws on, most of which other records share. A card is a GPU.", "programs": ["dft", "dft", "PET-MAD-S 1.6.0", "dft-python", "simple-dftd3 1.7"], "r²SCAN+rVV10": {"core_hours": 1303.8}, "rev-vdW-DF2": {"core_hours": 101.85}, "optB88-vdW": {"core_hours": 68.82}, "HSE06-D3(BJ)": {"core_hours": 45.1}, "ωB97M-V": {"core_hours": 226.24, "card_hours": 0.01}, "searches, and other runs": {"core_hours": 328.06, "card_hours": 0.11}}}